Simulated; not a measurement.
{"formula": "MgPt6Ga8", "space_group": "R-3", "property": "plasma frequency and Fermi velocity", "method": {"name": "r²SCAN", "program": "The DFT code and BoltzTraP2 26.3.1", "known_error": "In our tests on 28 metals, its plasma frequencies missed the measured ones by 13% in the median and were mostly too high, most of all in the magnets Fe and FeSn, at 1.7 and 2.6 times the measured."}, "notes": ["BoltzTraP2 interpolated the bands from 3386 irreducible k-points. The sums over the Fermi surface are at 300 K, without spin–orbit coupling. The plasma frequency is Drude's, unscreened. All electrons are taken to have one mean free path λ, which isn't calculated. Correlations that make electrons heavier are left out."], "values": {"plasma_frequency_eV": 4.96, "rms_fermi_velocity_1e5_m_per_s": 8.55, "resistivity_times_mean_free_path_1e-16_ohm_m2": 18.1, "lowest_plasma_frequency_eV": 4.35, "highest_plasma_frequency_eV": 5.24, "resistivity_times_mean_free_path_along_best_axis_1e-16_ohm_m2": 16.7, "resistivity_times_mean_free_path_along_worst_axis_1e-16_ohm_m2": 21.7}, "structure": {"cell": {"a": 7.407, "c": 15.614}, "sites": [["Mg", "3a", 0, 0, 0], ["Pt", "18f", 0.0012, 0.3429, 0.9439], ["Ga", "6c", 0, 0, 0.3331], ["Ga", "18f", 0.0035, 0.3214, 0.1175]], "relaxed_in": "r²SCAN", "starting_structure": "a calculated one from the Alexandria database"}, "ground_state": {"method": "r²SCAN", "program": "dft", "energy_above_hull_meV_per_atom": 0, "magnetic_order": "none"}, "notes_on_the_results": {"notes": ["The plasma frequency is 5.24 eV in the ab plane and 4.35 along c, with a root mean square of 4.96. On their own k-mesh, these sums have 0.21 states per eV and atom at the Fermi level.", "The resistivity times λ is 16.7 × 10⁻¹⁶ Ω m² in the ab plane and 21.7 along c, with a harmonic mean of 18.1."]}, "run_times": {"this_property": ["r²SCAN single point with band energies, 12 runs (15 atoms, 162 k-points): from 17 s (bands at 56 k-points) to 86 s (bands at 1,129 k-points) on 16 vCPUs (AMD EPYC), summing to 9.2 min.", "BoltzTraP2, band interpolation and Boltzmann transport, 4 runs (15 atoms, 4 bands): from 7 s (56 irreducible k-points) to 24 s (1,342 irreducible k-points) on 4 vCPUs (Intel Xeon), summing to 54 s.", "BoltzTraP2, band interpolation and Boltzmann transport (15 atoms, 4 bands, 3,386 irreducible k-points): 37 s on 32 vCPUs (AMD EPYC).", "Together these used 2.8 vCPU-hours."]}}